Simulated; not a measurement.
{"formula": "C7H7NO3", "space_group": "P-1", "property": "electric field gradients and quadrupole couplings", "method": {"name": "r²SCAN+rVV10", "program": "dft", "known_error": "In our tests on 74 crystals, 83 quadrupole couplings of various elements lay typically 10% from the measured ones, and within 25% four times in five, though small ones can be far off."}, "notes": ["The gradients are for atoms at rest. Vzz is the tensor's principal value of largest size. A coupling is the size of eQVzz/h, for the isotope's tabulated quadrupole moment Q (Stone, IAEA, INDC(NDS)-0833, 2021). A site's number counts its element's sites in the structure's order.", "Our tests had no ²H, and no ¹⁴N in a molecule. Where water or a CH₃, NH₃ or NH₄ group turns, a measured coupling is an average, and can be far smaller.", "The remaining notes are on the crystal's structure and ground state.", "In a crystal of molecules, the gap in r²SCAN+rVV10 was typically 35 to 45% narrower than by G₀W₀ in our tests."], "caution": "Some of these results are doubtful; see the notes after them.", "structure": {"cell": {"a": 6.127, "b": 7.178, "c": 7.694, "alpha": 111.05, "beta": 93.26, "gamma": 92.07}, "sites": [["C", "2i", 0.0645, 0.1641, 0.2921], ["C", "2i", 0.0766, 0.6753, 0.3491], ["C", "2i", 0.1273, 0.2445, 0.6195], ["C", "2i", 0.1412, 0.756, 0.6808], ["C", "2i", 0.2004, 0.1631, 0.4411], ["C", "2i", 0.2106, 0.6764, 0.5004], ["C", "2i", 0.2826, 0.7577, 0.8468], ["H", "2i", 0.1201, 0.1057, 0.1523], ["H", "2i", 0.1281, 0.6131, 0.2086], ["H", "2i", 0.1809, 0.7117, 0.9395], ["H", "2i", 0.3596, 0.1018, 0.4214], ["H", "2i", 0.3445, 0.9131, 0.9265], ["H", "2i", 0.368, 0.6117, 0.4776], ["H", "2i", 0.4362, 0.3411, 0.1048], ["O", "2i", 0.2007, 0.3183, 0.9349], ["O", "2i", 0.4463, 0.1724, 0.7503], ["O", "2i", 0.4568, 0.6322, 0.7893], ["N", "2i", 0.2675, 0.245, 0.7763]], "relaxed_in": "r²SCAN+rVV10", "starting_structure": "a measured one from the Crystallography Open Database"}, "values": {"sites": {"C1": {"Vzz_1e21_V_per_m2": 2.57, "asymmetry": 0.09}, "C2": {"Vzz_1e21_V_per_m2": 3.4, "asymmetry": 0.28}, "C3": {"Vzz_1e21_V_per_m2": -2.97, "asymmetry": 0.89}, "C4": {"Vzz_1e21_V_per_m2": 3.7, "asymmetry": 0.18}, "C5": {"Vzz_1e21_V_per_m2": 3.44, "asymmetry": 0.28}, "C6": {"Vzz_1e21_V_per_m2": 3.04, "asymmetry": 0.22}, "C7": {"Vzz_1e21_V_per_m2": 3.15, "asymmetry": 0.19}, "H1": {"Vzz_1e21_V_per_m2": 2.88, "asymmetry": 0.07, "isotope": "2H", "quadrupole_coupling_size_MHz": 0.199, "highest_NQR_line_MHz": 0.153}, "H2": {"Vzz_1e21_V_per_m2": 2.86, "asymmetry": 0.04, "isotope": "2H", "quadrupole_coupling_size_MHz": 0.198, "highest_NQR_line_MHz": 0.15}, "H3": {"Vzz_1e21_V_per_m2": 2.57, "asymmetry": 0.08, "isotope": "2H", "quadrupole_coupling_size_MHz": 0.177, "highest_NQR_line_MHz": 0.136}, "H4": {"Vzz_1e21_V_per_m2": 2.84, "asymmetry": 0.04, "isotope": "2H", "quadrupole_coupling_size_MHz": 0.196, "highest_NQR_line_MHz": 0.149}, "H5": {"Vzz_1e21_V_per_m2": 2.6, "asymmetry": 0.09, "isotope": "2H", "quadrupole_coupling_size_MHz": 0.18, "highest_NQR_line_MHz": 0.139}, "H6": {"Vzz_1e21_V_per_m2": 2.84, "asymmetry": 0.04, "isotope": "2H", "quadrupole_coupling_size_MHz": 0.196, "highest_NQR_line_MHz": 0.149}, "H7": {"Vzz_1e21_V_per_m2": 3.68, "asymmetry": 0.15, "isotope": "2H", "quadrupole_coupling_size_MHz": 0.254, "highest_NQR_line_MHz": 0.2}, "O1": {"Vzz_1e21_V_per_m2": -20.4, "asymmetry": 0.88, "isotope": "17O", "quadrupole_coupling_size_MHz": 12.6, "highest_NQR_line_MHz": 3.41}, "O2": {"Vzz_1e21_V_per_m2": -21.9, "asymmetry": 0.69, "isotope": "17O", "quadrupole_coupling_size_MHz": 13.6, "highest_NQR_line_MHz": 3.78}, "O3": {"Vzz_1e21_V_per_m2": -16.9, "asymmetry": 0.95, "isotope": "17O", "quadrupole_coupling_size_MHz": 10.4, "highest_NQR_line_MHz": 2.78}, "N": {"Vzz_1e21_V_per_m2": -2.82, "asymmetry": 0.13, "Vzz_axis": "at 59° to its shortest bond (to O)", "isotope": "14N", "quadrupole_coupling_size_MHz": 1.39, "highest_NQR_line_MHz": 1.09}}}, "ground_state": {"method": "r²SCAN+rVV10", "program": "dft", "energy_above_hull_meV_per_atom": 388, "magnetic_order": "none"}, "notes_on_the_results": {"notes": ["By Löwdin's projections, N's p orbital along the axis of Vzz holds 1.14 electrons, and the two across it 1.05 each on average. These counts move charge from anions to cations, so they compare only between sites with like neighbours, and to about 0.03 electron. In our tests an imbalance of under 0.2 electron followed the gradient poorly.", "Where the asymmetry is near 1, Vzz's sign and axis say little.", "The remaining notes are on the crystal's structure and ground state.", "Its volume ends 6% smaller than in the measured structure from which it began. The calculation leaves out thermal and zero-point expansion."]}, "run_times": {"this_property": ["r²SCAN+rVV10 single point with electric field gradients (36 atoms, 120 k-points): 15 s on 16 vCPUs (AMD EPYC).", "r²SCAN+rVV10 single point (36 atoms, 120 k-points): 22 s on 16 vCPUs (AMD EPYC).", "Together these used 9.9 vCPU-minutes."]}}